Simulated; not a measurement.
{"formula": "La3BiAsO", "space_group": "P2_1/m", "property": "relaxed structure and formation energy", "method": {"name": "r²SCAN+rVV10", "program": "dft"}, "notes": ["A learned potential took the relaxation's first steps, and DFT finished it. No distortion of lower symmetry was looked for, except any that an order of spins or orbitals brings, so the crystal may be unstable against one.", "The values with spin–orbit coupling rest on a further run, with no atom moved. All the others leave it out.", "The hull is built from a list of measured and predicted phases of these elements, in the same method. Most of those were relaxed by a learned potential and then loosely by DFT, which in a few left the potential's cell as it was.", "Without spin–orbit coupling, which lowers free atoms of Tl, Pb, Bi and Po, the cohesive energy is too high.", "The states at the Fermi level are averaged over about 0.1 eV.", "A label such as La1 counts that element's sites, in the structure's order.", "Our list of phases has no other structure of this formula, so none was compared."], "structure": {"cell": {"a": 9.162, "b": 4.336, "c": 9.38, "beta": 101.64}, "sites": [["La", "2e", 0.0743, 0.25, 0.3315], ["La", "2e", 0.3326, 0.25, 0.98], ["La", "2e", 0.6122, 0.25, 0.3498], ["Bi", "2e", 0.6721, 0.25, 0.7249], ["As", "2e", 0.1556, 0.25, 0.6582], ["O", "2e", 0.5853, 0.25, 0.0912]], "relaxed_in": "r²SCAN+rVV10", "before_relaxation": {"source": "a calculated one from the Alexandria database", "space_group": "P2_1/m", "cell": {"a": 9.215, "b": 4.358, "c": 9.462, "beta": 101.76}, "sites": [["La", "2e", 0.0749, 0.25, 0.337], ["La", "2e", 0.3345, 0.25, 0.9797], ["La", "2e", 0.6125, 0.25, 0.3496], ["Bi", "2e", 0.6746, 0.25, 0.7266], ["As", "2e", 0.1559, 0.25, 0.6607], ["O", "2e", 0.5846, 0.25, 0.0911]]}}, "values": {"formation_energy_eV_per_atom": -2.072, "energy_above_hull_meV_per_atom": 48, "cohesive_energy_eV_per_atom": 5.6, "band_gap_eV": 0.0, "states_at_fermi_level_per_eV_per_atom": 0.41, "unenhanced_sommerfeld_coefficient_mJ_per_K2_per_mol_of_atoms": 0.97, "density_g_per_cm3": 6.52, "volume_Å3_per_atom": 30.41, "magnetic_order": "none", "formation_energy_with_spin_orbit_eV_per_atom": -2.068, "band_gap_with_spin_orbit_eV": 0.0, "states_at_fermi_level_with_spin_orbit_per_eV_per_atom": 0.41, "dimensions_of_bonding": 3, "is_polar": false, "nearest_neighbours_Å": {"La–O": 2.34, "La–As": 3.0, "La–Bi": 3.3}, "neighbours": {"La1": "3 As (1 at 3.00 and 2 at 3.04 Å) and 2 Bi at 3.30 Å [LaAs₃, with angles of 90 and 91°]", "La2": "3 O (1 at 2.34 and 2 at 2.43 Å), 1 As at 3.12 Å, 2 Bi at 3.52 Å and 5 La (2 at 3.71, 1 at 3.87 and 2 at 3.89 Å)", "La3": "1 O at 2.39 Å, 2 As at 3.05 Å, 3 Bi (2 at 3.35 and 1 at 3.45 Å) and 3 La (1 at 3.87 and 2 at 3.89 Å)", "Bi": "7 La at 3.30 to 3.52 Å", "As": "6 La at 3.00 to 3.12 Å [AsLa₆ octahedron, angles 78 to 101°]", "O": "4 La (1 at 2.34, 1 at 2.39 and 2 at 2.43 Å) [OLa₄ tetrahedron, angles 102 to 126°]"}, "lowest_mixture_of_other_formulas": [{"formula": "La9Bi5O5", "space_group": "P4/n", "share_of_atoms": 0.528, "formation_energy_eV_per_atom": -2.381, "structure_is_by_analogy": true}, {"formula": "La6BiAs4", "space_group": "Cmcm", "share_of_atoms": 0.306, "formation_energy_eV_per_atom": -1.588, "structure_is_from": "Alexandria"}, {"formula": "LaAs", "space_group": "Fm-3m", "share_of_atoms": 0.111, "formation_energy_eV_per_atom": -1.834, "structure_is_from": "the Materials Project"}, {"formula": "LaO", "space_group": "Fm-3m", "share_of_atoms": 0.056, "formation_energy_eV_per_atom": -3.13, "structure_is_from": "the Materials Project"}], "energy_above_that_mixture_meV_per_atom": 48}, "notes_on_the_results": {"notes": ["Through its 3 As, La1 shares edges with 3 La, and corners with 9 La (La–As–La 90 to 180°). Through its 1 As and 3 O, La2 shares edges with 4 La, and corners with 6 La (La–O/As–La 101 to 163°). Through its 2 As and 1 O, La3 shares edges with 3 La, and corners with 7 La (La–O/As–La 90 to 180°). That count leaves out Bi.", "The formation energy is relative to double hcp La, rhombohedral Bi, grey As and O₂ molecules.", "No lower state came from starting with parallel spins."], "on_the_method": {"known_error": "On compounds with a large volume per atom in our tests, it missed measured formation enthalpies by 0.06 eV per atom and volumes by 1.7% on average. Its competing phases and elements may have used any of our builds. Put on one zero, their energies agreed within 0.13 meV per atom in nine of ten, but about one magnetic run in fifty ended in another state."}}, "run_times": {"relaxation_and_ground_state": ["The learned potential PET-MAD, first guess at the structure, which DFT may not use (12 atoms): 15 s on 4 vCPUs (AMD EPYC).", "r²SCAN+rVV10 single point (12 atoms, 24 k-points, spin-polarised): 21 s on 4 vCPUs (AMD EPYC).", "r²SCAN+rVV10 single point, 4 runs (12 atoms): from 8 s (90 k-points, light settings) to 20 s (252 k-points) on 16 vCPUs (AMD EPYC), summing to 62 s.", "r²SCAN+rVV10 relaxation (12 atoms, 100 k-points, 6 steps): 17 s on 16 vCPUs (AMD EPYC).", "r²SCAN+rVV10 single point with band energies (12 atoms, 140 k-points, bands at 172 k-points): 22 s on 16 vCPUs (AMD EPYC).", "r²SCAN+rVV10 single point with density of states (12 atoms, 48 k-points, 384-point k-mesh for the density of states): 16 s on 16 vCPUs (AMD EPYC).", "r²SCAN+rVV10+SOC single point with density of states (12 atoms, 48 k-points, 384-point k-mesh for the density of states): 71 s on 16 vCPUs (AMD EPYC).", "Together these used 53 vCPU-minutes."]}}